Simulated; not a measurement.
{"formula": "Fe3O2F2", "space_group": "Pmma", "property": "lattice thermal conductivity", "of": {"temperature_K": 300}, "method": {"name": "harmonic phonons by finite displacements in r²SCAN+U", "program": "Our DFT code for the forces and phonopy 4.13 for the interpolation, with our own scripts for the force constants and sums", "known_error": "In our tests of r²SCAN, 11 of 136 crystals with a measured structure had an imaginary mode, and in 7 crystals whose lowest mode was at 20i to 73i cm⁻¹, VASP's lay within 9 cm⁻¹ of it."}, "notes": ["Its magnetic state has less symmetry than its space group, as has any distortion that comes with it, which can split modes, and where it makes two kinds of one named point, the softer is listed.", "Wavevectors q are in the reciprocal axes of the conventional cell.", "The remaining notes are on the crystal's structure and ground state.", "In our tests on oxides, the gap in r²SCAN with a U missed measured ones by 0.5 eV on average, and was about as often too wide as too narrow.", "r²SCAN+U can choose the wrong magnetic order, or give one to a crystal that really has none."], "caution": "Some of these results are doubtful; see the notes after them.", "values": {"conductivity_W_per_m_K": null}, "structure": {"cell": {"a": 6.291, "b": 3.193, "c": 8.355}, "sites": [["Fe", "2a", 0, 0, 0], ["Fe", "2e", 0.25, 0, 0.3183], ["Fe", "2f", 0.25, 0.5, 0.7296], ["O", "4i", 0.0349, 0, 0.7683], ["F", "2f", 0.25, 0.5, 0.0172], ["F", "2f", 0.25, 0.5, 0.4783]], "relaxed_in": "r²SCAN+U (U = 2.5 eV on Fe)", "starting_structure": "a calculated one from the Materials Project"}, "ground_state": {"method": "r²SCAN+U", "program": "our DFT code", "energy_above_hull_meV_per_atom": 57, "magnetic_order": "ferrimagnetic"}, "notes_on_the_results": {"notes": ["No conductivity was calculated, since the Boltzmann equation needs every phonon to be real.", "There are imaginary modes at 8 of the 10 wavevectors that were calculated. The lowest calculated mode is 394i cm⁻¹ at q = (0, 0, 1/2). It has 100% of its kinetic energy on O, and moves the atoms mostly along b. O moves furthest. So the crystal, as calculated, would distort at 0 K.", "In a magnet with a gap, an imaginary mode of over half the spectrum's highest frequency may mean that the electrons' calculated state is itself unstable, or nearly so, to another order of charges or orbitals. Its size may then be far off, and it needn't show that the real crystal distorts.", "The remaining notes are on the crystal's structure and ground state.", "Another structure of this formula, one from the Materials Project in space group P2_1/c, lies 12 meV per atom below the crystal.", "The lowest calculated mixture of competing phases rests on the fitted energy of Fe, with which that metal's compounds are usually off by 0.1 eV for each of its atoms, and seldom by over 0.3. Alloys and other metal-rich compounds of Fe are left out in r²SCAN+U, and one of them might lower the mixture.", "In its magnetic order, a distortion strains the crystal by up to 0.3% and shifts atoms by up to 0.02 Å, which is averaged out in the structure that is given."]}, "run_times": {"this_property": ["Our DFT code, r²SCAN+U single point, 168 runs (spin-polarised): from 7 s (14 atoms, 128 k-points) to 8.9 min (56 atoms, 32 k-points) on 16 vCPUs, summing to 8.4 h.", "Our DFT code, PBEsol+U single point, 4 runs (14 atoms, spin-polarised): from 10 s (36 k-points, light settings) to 20 s (60 k-points) on 4 vCPUs (Intel Xeon), summing to 58 s.", "Our DFT code, PBEsol+U single point (14 atoms, 216 k-points, spin-polarised): 21 s on 16 vCPUs (Intel Xeon).", "Our DFT code, PBEsol+U search for the lowest filling of the orbitals, 2 runs (14 atoms, 18 k-points, spin-polarised, light settings): 21 s to 2.3 min each on 4 vCPUs (Intel Xeon).", "Our DFT code, PBEsol+U relaxation (14 atoms, 60 k-points, spin-polarised, 6 steps): 6 s on 16 vCPUs (AMD EPYC).", "Our DFT code, PBEsol+U single point with band energies, 2 runs (14 atoms, 216 k-points, spin-polarised): 17 s (bands at 25 k-points) and 27 s (bands at 118 k-points) on 16 vCPUs (Intel Xeon).", "Our DFT code, PBEsol+U DFPT permittivity and Born charges with their ground state (14 atoms, 140 k-points, 336-point k-mesh for the field's response in a reduced basis, spin-polarised): 9.6 min on 16 vCPUs (Intel Xeon).", "phonopy, phonon spectrum and thermal properties from given force constants (14 atoms): 4 s on 4 vCPUs (AMD EPYC).", "phonopy, phonon density of states from given force constants (14 atoms): 2 s on 4 vCPUs (AMD EPYC).", "Together these used 138 vCPU-hours."]}}